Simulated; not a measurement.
{"formula": "K3Bi5Cu2S10", "space_group": "Pnnm", "property": "band gap under pressure", "method": {"name": "r²SCAN+rVV10, from cells of slightly less and more volume with the shape and atoms relaxed, at 0 K", "program": "dft", "known_error": "In our tests of r²SCAN on nine mostly stiff crystals without moments, the gap's dE/d ln V was on average 1.0 eV from the measured one and its dE/dP 7 meV per GPa, though a soft crystal's error per GPa can be many times that."}, "notes": ["The remaining notes are on the crystal's structure and ground state.", "The ground state's band edges weren't searched for again with spin–orbit coupling, so its gap with that may be too wide. The ground state's two gaps alone don't show whether spin–orbit coupling has inverted the bands.", "r²SCAN+rVV10 puts Cu's and Ag's filled d levels too high, so such a compound's gap is typically 0.6 to 1.1 eV too narrow, and can close.", "With spin–orbit coupling a gap in r²SCAN+rVV10 is usually too narrow, unless the bands are inverted, so it needn't be nearer the real one than the gap without."], "caution": "Some of these results are doubtful; see the notes after them.", "structure": {"cell": {"a": 14.16, "b": 17.632, "c": 4.017}, "sites": [["K", "2a", 0, 0, 0], ["K", "4g", 0.4745, 0.2472, 0], ["Bi", "2c", 0, 0.5, 0], ["Bi", "4g", 0.2704, 0.6043, 0], ["Bi", "4g", 0.2794, 0.9029, 0], ["Cu", "4g", 0.2159, 0.2534, 0], ["S", "4g", 0.0935, 0.3589, 0], ["S", "4g", 0.1145, 0.1493, 0], ["S", "4g", 0.1994, 0.7652, 0], ["S", "4g", 0.34, 0.4622, 0], ["S", "4g", 0.3762, 0.0552, 0]], "relaxed_in": "r²SCAN+rVV10", "starting_structure": "a measured one from the Crystallography Open Database"}, "values": {"gap_slope_with_pressure_meV_per_GPa": 45.4, "gap_slope_with_log_volume_eV": -1.75, "least_direct_gap_slope_with_log_volume_eV": -1.76, "hydrostatic_bulk_modulus_GPa": 38.6}, "ground_state": {"method": "r²SCAN+rVV10", "program": "dft", "energy_above_hull_meV_per_atom": 4, "band_gap_eV": 0.83, "band_gap_with_spin_orbit_eV": 0.4, "magnetic_order": "none"}, "notes_on_the_results": {"notes": ["With 2% less and more volume (steps of 0.02 in ln V), and the shape and atoms relaxed, the pressure changes by +0.82 and −0.72 GPa, which is a bulk modulus of 38.6 GPa. Each 1% of volume changes a by 0.41%, b by 0.38% and c by 0.21%.", "The r²SCAN+rVV10 gap changes by +35 meV when squeezed and by −35 meV when stretched, so dE/d ln V is −1.75 eV and dE/dP is 45.4 meV per GPa.", "The gap stays direct, so the least direct gap has nearly the same slope.", "Spin–orbit coupling more than halves the gap in r²SCAN+rVV10, so these values, which leave it out, may be far off."]}, "run_times": {"this_property": ["r²SCAN+rVV10 relaxation in a fixed cell, 6 runs (40 atoms, 60 k-points): from 36 s (1 step) to 2.1 min (7 steps) on 16 vCPUs (Intel Xeon), summing to 8.5 min.", "r²SCAN+rVV10 single point with band energies, 3 runs (40 atoms): from 21 s (28 k-points, bands at 21 k-points) to 50 s (24 k-points, bands at 21 k-points) on 16 vCPUs (Intel Xeon), summing to 1.8 min.", "Together these used 2.7 vCPU-hours."]}}